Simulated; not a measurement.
{"formula": "V5F11", "space_group": "P2_1/c", "property": "magnetic ground state among collinear orders", "method": {"name": "r²SCAN+U (U = 1 eV on V)", "program": "dft", "known_error": "On oxides and halides with a U in our tests, it told rightly whether a magnet has a net moment or is an antiferromagnet in 158 of 184, missed measured ordered moments by 0.3 μB on average, and gave an order to 10 of 11 that really have none. Its competing phases and elements may have used any of our builds. Put on one zero, their energies agreed within 0.13 meV per atom in nine of ten, but about one magnetic run in fifty ended in another state."}, "notes": ["The moments are spins alone, and a site's is that within a sphere whose radius is about 0.4 of its atom's shortest bond.", "A label such as V1 counts that element's sites, in the structure's order.", "In our tests on five chlorides and bromides, the gap in r²SCAN with a U was up to 1.5 eV too narrow. We have tested no fluoride, whose gap may be several eV too narrow."], "caution": "Some of these results are doubtful; see the notes after them.", "structure": {"cell": {"a": 7.908, "b": 14.324, "c": 10.61, "beta": 129.71}, "sites": [["V", "4e", 0.0109, 0.1709, 0.0754], ["V", "4e", 0.0374, 0.0043, 0.7639], ["V", "4e", 0.2402, 0.1669, 0.4566], ["V", "4e", 0.2429, 0.677, 0.7975], ["V", "4e", 0.4964, 0.163, 0.844], ["F", "4e", -0.008, 0.5962, 0.5972], ["F", "4e", -0.0044, 0.742, 0.2567], ["F", "4e", 0.0116, 0.5827, 0.1126], ["F", "4e", 0.1936, 0.5806, 0.908], ["F", "4e", 0.2019, 0.0823, 0.2767], ["F", "4e", 0.2291, 0.5832, 0.4606], ["F", "4e", 0.2576, 0.2408, 0.6344], ["F", "4e", 0.2572, 0.7423, 0.6278], ["F", "4e", 0.276, 0.0741, 0.8129], ["F", "4e", 0.4939, 0.2504, 0.5006], ["F", "4e", 0.5066, 0.1011, 0.6705]], "relaxed_in": "r²SCAN+U (U = 1 eV on V)", "starting_structure": "a calculated one from the Materials Project"}, "values": {"magnetic_order": "antiferromagnetic", "kind_of_order_is_decided_in_this_method": true, "net_moment_μB_per_formula_unit": 0.0, "site_moments_μB": {"V1": [2.25, -2.25], "V2": [1.66, -1.66], "V3": [2.2, -2.2], "V4": [2.16, -2.16], "V5": [2.18, -2.18], "F3": [0.03, -0.03]}, "list_of_orders": [{"order": "the ground state's order (spins opposed in none of the V2–V3 pairs at 3.12 Å, all of the V1–V4 pairs at 3.16 Å, none of the V1–V2 pairs at 3.17 Å, all of the V1–V3 pairs at 3.63 Å, none of the V1–V5 pairs at 3.80 Å, all of the V2–V5 pairs at 4.14 Å and all of the V1–V2 pairs at 4.19 Å)", "energy_meV_per_magnetic_atom": -8.0}, {"order": "spins opposed in none of the V2–V3 pairs at 3.12 Å, all of the V1–V4 pairs at 3.16 Å, all of the V1–V2 pairs at 3.17 Å, none of the V1–V3 pairs at 3.63 Å, none of the V1–V5 pairs at 3.80 Å, none of the V2–V5 pairs at 4.14 Å and all of the V1–V2 pairs at 4.19 Å", "energy_meV_per_magnetic_atom": -7.2}, {"order": "spins opposed in none of the V2–V3 pairs at 3.12 Å, all of the V1–V4 pairs at 3.16 Å, all of the V1–V2 pairs at 3.17 Å, all of the V1–V3 pairs at 3.63 Å, all of the V1–V5 pairs at 3.80 Å, none of the V2–V5 pairs at 4.14 Å and all of the V1–V2 pairs at 4.19 Å", "energy_meV_per_magnetic_atom": -7.1}, {"order": "parallel spins", "energy_meV_per_magnetic_atom": 0}, {"order": "spins opposed in all of the V2–V3 pairs at 3.12 Å, all of the V1–V4 pairs at 3.16 Å, none of the V1–V2 pairs at 3.17 Å, all of the V1–V3 pairs at 3.63 Å, none of the V1–V5 pairs at 3.80 Å, all of the V2–V5 pairs at 4.14 Å and all of the V1–V2 pairs at 4.19 Å", "energy_meV_per_magnetic_atom": 0.8}]}, "ground_state": {"method": "r²SCAN+U", "program": "dft", "energy_above_hull_meV_per_atom": 84}, "notes_on_the_results": {"notes": ["By their coarse meshes of k-points, the list's energies can be several meV off.", "Spins are opposed in all of the V1–V4 pairs at 3.09 Å and in none of the V2–V4 pairs at 3.10 Å. The pairs that F bridges at over 140° are V–F–V at 3.89 Å (172°), all parallel; and V–F–V at 4.13 Å (162°) and 4.19 Å (170°), all opposed.", "This is the lowest state found from 66 collinear starts. The list's distances and energies, per V, are from rougher runs with fewer k-points, on the structure relaxed from parallel spins. With the two compared states relaxed and with the full k-points, this state lies 11.2 meV per V below parallel spins. The list leaves out further states, from −7.1 up.", "The electrons with a U may settle in several states, and this is the lowest that a search found in this cell."]}}